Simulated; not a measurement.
{"formula": "V2O5", "space_group": "Pmmn", "property": "vacancy", "of": {"defect": "O vacancy", "site": ["O", "4e", 0.25, 0.1032, 0.4852], "charge": 0}, "method": {"name": "r²SCAN+rVV10 supercell, relaxed in a fixed cell", "program": "dft", "known_error": "In 25 pure metals the vacancy's energy was 0.3 eV from the measured one on average and up to 1.1 eV off, and O's in twelve oxides 0.8 eV and up to 1.9; no alloy or metallic compound was checked, and of magnetic compounds only two oxides, whose O vacancies were 0.3 and 0.9 eV too high."}, "notes": ["It is in a supercell of 112 atoms that repeats every 11.0 Å.", "In the compound the chemical potential of O is at most its element's, and wherever it is lower, the vacancy costs less by as much.", "Only the neutral defect was calculated, though in a crystal with a gap a charged one may cost less.", "An element's sites are numbered in the order in which the structure lists them.", "The remaining notes are on the crystal's structure and ground state.", "A real form can lie above another if it is made at high pressure or temperature. DFT can also misrank two forms, as r²SCAN puts rutile above anatase, and hcp Co above bcc.", "In our tests on thirteen oxides of pentavalent V, the gap in r²SCAN was from 13% narrower than the measured one to 30% wider, and more often wider."], "caution": "The crystal's structure or ground state is in some doubt; see the notes after the results.", "values": {"formation_energy_with_its_atom_put_in_its_element_eV": 2.06, "the_same_with_no_atom_moved_eV": 3.85, "element_as": "O₂ molecules", "change_of_net_moment_muB": 2.0}, "structure": {"origin_choice": 2, "cell": {"a": 3.535, "b": 11.564, "c": 4.222}, "sites": [["V", "4e", 0.25, 0.1018, 0.1118], ["O", "2a", 0.25, 0.25, 1.0064], ["O", "4e", 0.25, 0.1032, 0.4852], ["O", "4e", 0.25, 0.5687, 0.9962]], "relaxed_in": "r²SCAN+rVV10", "starting_structure": "a calculated one from the Materials Project"}, "ground_state": {"method": "r²SCAN+rVV10", "program": "dft", "energy_above_hull_meV_per_atom": 13, "magnetic_order": "none"}, "notes_on_the_results": {"notes": ["Of the sites that DFT relaxed, the cheapest is O2.", "Relaxing moves the nearest atom, V, by 1.01 Å outwards. The distances that shorten by 0.4 Å or more, to under 3.6 Å, are 1 O–V from 2.65 to 1.68 Å, 1 O–V from 2.65 to 2.17 Å, 1 V–V from 4.22 to 3.54 Å and 2 O–V from 3.89 to 3.41 Å.", "The largest moments of single atoms, up to 0.6 μB, are on 1 V at 1.6 Å and 1 V at 5.8 Å from the empty site. No start put an electron on a chosen atom, so other placements may be lower. The crystal's gap in r²SCAN+rVV10 is 2.05 eV, and the vacancy leaves 1.0 electrons in it, about 1.6 eV above the valence band, and 1.0 electrons in levels about 0.1 eV under the conduction band. In so small a cell, the vacancy's energy can lie 0.5 eV from a lone one's.", "A learned potential (PET-OMat) gave DFT its first guess, and found no other low minimum by pushing the atoms around this vacancy. From the undistorted crystal, DFT reached the same energy. Further sites were relaxed only with that potential, which puts O1 and O3 higher, though it can misrank them.", "The remaining notes are on the crystal's structure and ground state.", "The crystal's relaxation moved far from the starting structure.", "The crystal lies 13 meV per atom above another structure of this formula, one from our own calculations in space group P4/n."]}, "run_times": {"this_property": ["The learned potential PET-OMat, relaxations of a supercell with a vacancy (111 atoms, 3 defect positions): 5.4 min on 16 vCPUs (AMD EPYC).", "r²SCAN+rVV10 relaxation in a fixed cell, 5 runs (4 k-points): from 34 s (112 atoms, 6 steps) to 1.8 min (111 atoms, spin-polarised, 10 steps) on 16 vCPUs (AMD EPYC), summing to 6.3 min.", "r²SCAN+rVV10 single point, 8 runs (111 atoms, spin-polarised): from 31 s (4 k-points) to 2.4 min (16 k-points) on 16 vCPUs (AMD EPYC), summing to 6.9 min.", "r²SCAN+rVV10 single point, 2 runs (14 atoms): 7 s (32 k-points) and 12 s (128 k-points) on 4 vCPUs (AMD EPYC).", "Together these used 5.0 vCPU-hours.", "Its runs, timed or not, include those on the perfect crystal, but not any shared ones behind its element's energy."]}}